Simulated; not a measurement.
{"formula": "ZnSe2O5", "space_group": "Pbcn", "property": "Seebeck coefficient against doping and temperature", "of": {"carriers": "holes"}, "method": {"name": "Boltzmann equation at a constant relaxation time, on HSE06's bands with spin–orbit coupling, as our own script fitted them to its levels and r²SCAN's", "program": "The DFT code and BoltzTraP2 26.3.1", "known_error": "In our only tests with gaps over 1 eV in r²SCAN, on three oxides and TiCoSb, whose gaps reach 2.2 eV, it fell short of all 14 measured coefficients, typically by a third. Our checks add no k-points between the lines that a note describes, so a value can occasionally be off by several times what they show, above all where many bands cross near an edge, as in a supercell."}, "notes": ["Each mass is that of one parabolic band with as many holes and the same conductivity or Seebeck coefficient.", "The values without an axis are for grains of all orientations side by side.", "While one sign of carrier conducts, the coefficient depends on how the relaxation time changes with energy, and not on its length. The second set of values has scattering in proportion to the density of states, which in doped crystals missed measurements by more, nearly always falling short, and sometimes had the wrong sign.", "The highest power factor is sought among the dopings of 10¹⁷ to 10²¹ per cm³ that give the coefficient the carriers' own sign, and leave the Fermi level within 0.5 eV of the gap.", "Doping only moves the Fermi level in the static crystal's bands, which is crude at 10²¹ per cm³. Phonon drag and polarons are left out, and whether the crystal can be so doped or so heated isn't calculated.", "The remaining notes are on the crystal's structure and ground state.", "The gap in r²SCAN is typically 20 to 30% too narrow, by our tests."], "values": {"net_doping_per_cm3": [1e+18, 1e+19, 1e+20, 1e+21], "seebeck_coefficient_microvolt_per_K": {"300 K": [546, 349, 165, 47], "600 K": [638, 440, 247, 87], "900 K": [690, 492, 296, 119]}, "seebeck_coefficient_with_scattering_by_density_of_states_microvolt_per_K": {"300 K": [496, 300, 121, 15], "600 K": [582, 385, 193, 39], "900 K": [632, 434, 239, 64]}, "seebeck_coefficient_by_axis_microvolt_per_K": {"a": {"300 K": [544, 348, 165, 59], "600 K": [650, 452, 262, 111], "900 K": [716, 518, 324, 153]}, "b": {"300 K": [551, 354, 169, 44], "600 K": [637, 439, 245, 74], "900 K": [681, 483, 286, 100]}, "c": {"300 K": [544, 348, 164, 44], "600 K": [636, 438, 245, 84], "900 K": [687, 489, 293, 115]}}, "conductivity_over_relaxation_time_1e18_per_ohm_m_s": {"300 K": [0.024, 0.23, 2.3, 19], "600 K": [0.021, 0.21, 2.1, 17], "900 K": [0.019, 0.19, 1.8, 15]}, "conductivity_over_relaxation_time_by_axis_1e18_per_ohm_m_s": {"a": {"300 K": [0.0095, 0.094, 0.91, 8.5], "600 K": [0.0088, 0.088, 0.87, 8.4], "900 K": [0.0085, 0.085, 0.84, 8.1]}, "b": {"300 K": [0.012, 0.12, 1.2, 10], "600 K": [0.011, 0.11, 1.1, 9.0], "900 K": [0.0099, 0.098, 0.96, 7.6]}, "c": {"300 K": [0.049, 0.49, 4.7, 37], "600 K": [0.044, 0.44, 4.3, 34], "900 K": [0.038, 0.38, 3.7, 30]}}, "fermi_level_below_the_valence_band_top_eV": {"300 K": [-0.1, -0.04, 0.04, 0.21], "600 K": [-0.26, -0.14, -0.01, 0.19], "900 K": [-0.44, -0.26, -0.07, 0.17]}, "conductivity_mass_in_electron_masses": {"300 K": [1.2, 1.2, 1.2, 1.5], "600 K": [1.3, 1.3, 1.4, 1.6], "900 K": [1.5, 1.5, 1.5, 1.8]}, "seebeck_mass_in_electron_masses": {"300 K": [1.5, 1.5, 1.5, 1.6], "600 K": [1.5, 1.5, 1.5, 1.5], "900 K": [1.5, 1.5, 1.5, 1.5]}, "highest_power_factor_over_relaxation_time_1e10_W_per_m_K2_s": {"300 K": 6.4, "600 K": 16, "900 K": 24}, "doping_at_that_power_factor_per_cm3": {"300 K": 2e+20, "600 K": 4e+20, "900 K": 5e+20}, "seebeck_coefficient_at_that_power_factor_microvolt_per_K": {"300 K": 137, "600 K": 149, "900 K": 165}, "gap_of_these_bands_eV": 4.4}, "structure": {"cell": {"a": 6.801, "b": 10.436, "c": 6.055}, "sites": [["Zn", "4c", 0, 0.0597, 0.25], ["Se", "8d", 0.1319, 0.3453, 0.0296], ["O", "4c", 0, 0.4309, 0.25], ["O", "8d", 0.1579, 0.0668, 0.5448], ["O", "8d", 0.1951, 0.2097, 0.1569]], "relaxed_in": "r²SCAN", "starting_structure": "a calculated one from the Materials Project"}, "ground_state": {"method": "r²SCAN", "program": "dft", "energy_above_hull_meV_per_atom": 0, "magnetic_order": "none"}, "notes_on_the_results": {"notes": ["The bands are r²SCAN's, corrected by a fit to HSE06's own levels at 36 k-points. Near the edges the fit misses a point that is left out of it by about 3 meV, on average.", "The bands have a gap of 4.40 eV, against a gap of 3.51 eV in r²SCAN with spin–orbit coupling.", "Within 0.3 eV of their top, the valence bands have maxima at Γ (one valley).", "The sums count the calculated bands' states within 1.2 eV of the band edges, with BoltzTraP2's limit on the Fermi function's argument (fd._FD_XMAX) set to 60. For the second set, our script finds the mean squared velocity at each energy in bins of 0.005 meV, on up to eight randomly shifted k-meshes.", "BoltzTraP2 interpolated the bands from 226 k-points that symmetry leaves distinct, and misses further points near the edges by about 1 meV. The crystal's lattice planes lie up to 10.4 Å apart, so each k-point near a band edge was put on a line of 12 across the zone, at right angles to those planes. As a check, the sums were repeated with lines of half as many, and with a Fourier series that is smoother from one line to the next, each time with other random shifts. That changes the given tables of Seebeck coefficients and conductivities by 4% or less, with a coefficient's size taken as at least 86 μV/K and at most 500."]}, "run_times": {"this_property": ["r²SCAN+SOC single point with band energies, 6 runs (32 atoms, 24 k-points): from 31 s (bands at 13 k-points) to 1.7 min (bands at 39 k-points) on 16 vCPUs (Intel Xeon), summing to 6.2 min.", "Gaussian-process model of a hybrid's correction to the bands, 3 runs: 1 to 2 s each on 4 vCPUs (AMD EPYC), summing to 4 s.", "HSE06+SOC single point with band energies, 5 runs (32 atoms, 12 k-points, bands at 6 k-points, light settings): 1.9 to 3.8 min each on 32 vCPUs (Intel Xeon), summing to 16 min.", "r²SCAN+SOC single point with band energies, 3 runs (32 atoms, 24 k-points, bands at 37 k-points): 43 s to 1.7 min each on 16 vCPUs (Intel Xeon), summing to 4.0 min.", "BoltzTraP2, band interpolation and Boltzmann transport, 3 runs (32 atoms, 16 bands): from 10 s to 16 s (both of those: 226 irreducible k-points) on 4 vCPUs (AMD EPYC), summing to 37 s.", "BoltzTraP2, band interpolation and search for valleys (32 atoms, 16 bands, 121 irreducible k-points): 3 s on 4 vCPUs (AMD EPYC).", "Together these used 11 vCPU-hours."]}}